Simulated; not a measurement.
{"formula": "LaUBe26", "space_group": "F432", "property": "relaxed structure and formation energy", "method": {"name": "r²SCAN", "program": "dft", "known_error": "On compounds of Pa to Cm in our tests, with or without rVV10, it missed over 50 measured formation enthalpies by 0.07 to 0.08 eV per atom and 147 volumes by 2.2% on average. Its competing phases and elements may have used any of our builds. Put on one zero, their energies agreed within 0.13 meV per atom in nine of ten, but about one magnetic run in fifty ended in another state."}, "notes": ["A learned potential took the relaxation's first steps, and DFT finished it. No distortion of lower symmetry was looked for, except any that an order of spins or orbitals brings, so the crystal may be unstable against one.", "The values with spin–orbit coupling rest on a further run, with no atom moved and the spins started along c. All the others leave it out. With Pa to Cm we haven't tested the coupling's effect on the formation energy against measurement, and it can differ much between functionals and between programs.", "The hull is built from a list of measured and predicted phases of these elements, in the same method. Most of those were relaxed by a learned potential and then loosely by DFT, which in a few left the potential's cell as it was.", "In our tests the cohesive energies of Th to Cm missed by up to 1 eV per atom.", "The states at the Fermi level are averaged over about 0.1 eV.", "A label such as Be1 counts that element's sites, in the structure's order.", "Our list of phases has no other structure of this formula, so none was compared.", "A partly filled 5f shell has several states in r²SCAN, and a calculation can end in one that is up to 0.1 eV per atom above the lowest, with another gap and another ranking of the magnetic orders. In our tests, r²SCAN's volumes for metals with moments on uranium ran from 4% too small to 7% too large.", "The moments on uranium are the spins alone, without the orbital moment, which opposes the spin and is usually as large or larger. The real moments on uranium, and their order, may be quite different, and in many such metals they vanish.", "Uranium has no stable isotope, so this crystal is radioactive.", "DFT can miss strong correlation in the 5f bands of uranium, so the real states at the Fermi level may be quite different.", "r²SCAN can give a metal moments that are too large, or that the real one lacks, and can choose the wrong order."], "structure": {"cell": {"a": 10.315}, "sites": [["La", "4a", 0, 0, 0], ["U", "4b", 0.5, 0.5, 0.5], ["Be", "8c", 0.25, 0.25, 0.25], ["Be", "96j", 0.0742, 0.1367, 0.7476]], "relaxed_in": "r²SCAN", "before_relaxation": {"source": "a guess, made by putting other elements into another crystal's structure, and relaxing or resizing it with learned potentials", "space_group": "F432", "cell": {"a": 10.278}, "sites": [["La", "4a", 0, 0, 0], ["U", "4b", 0.5, 0.5, 0.5], ["Be", "8c", 0.25, 0.25, 0.25], ["Be", "96j", 0.0742, 0.1366, 0.7479]]}}, "values": {"formation_energy_eV_per_atom": -0.131, "energy_above_hull_meV_per_atom": 0, "cohesive_energy_eV_per_atom": 3.99, "band_gap_eV": 0.0, "states_at_fermi_level_per_eV_per_atom": 0.2, "unenhanced_sommerfeld_coefficient_mJ_per_K2_per_mol_of_atoms": 0.46, "density_g_per_cm3": 3.7, "volume_Å3_per_atom": 9.8, "magnetic_order": "ferromagnetic", "kind_of_order_is_decided_in_this_method": true, "net_moment_μB_per_formula_unit": 2.69, "formation_energy_with_spin_orbit_eV_per_atom": -0.133, "band_gap_with_spin_orbit_eV": 0.0, "states_at_fermi_level_with_spin_orbit_per_eV_per_atom": 0.23, "dimensions_of_bonding": 3, "is_polar": false, "nearest_neighbours_Å": {"Be–Be": 2.16, "U–Be": 3.02, "La–Be": 3.06}, "neighbours": {"La": "24 Be at 3.06 Å", "U": "24 Be at 3.02 Å", "Be1": "12 Be at 2.16 Å [icosahedron]", "Be2": "10 Be at 2.16 to 2.34 Å, 1 U at 3.02 Å and 1 La at 3.06 Å"}, "lowest_mixture_of_other_formulas": [{"formula": "LaBe13", "space_group": "Fm-3c", "share_of_atoms": 0.5, "formation_energy_eV_per_atom": -0.141, "structure_is_from": "the Materials Project"}, {"formula": "UBe13", "space_group": "Fm-3c", "share_of_atoms": 0.5, "formation_energy_eV_per_atom": -0.122, "structure_is_from": "the Materials Project"}], "energy_above_that_mixture_meV_per_atom": 0}, "notes_on_the_results": {"notes": ["The formation energy is relative to double hcp La, α-U and hcp Be.", "The relaxed crystal is itself among the listed phases, one built by analogy with a form of LaCeBe₂₆."]}, "run_times": {"relaxation_and_ground_state": ["The learned potential PET-OMat, first guess at the structure, which DFT may not use (28 atoms): 9 s on 4 vCPUs (AMD EPYC).", "r²SCAN single point, 4 runs (28 atoms): from 5 s (5×5×5 k-mesh, light settings) to 9 s (128 k-points, spin-polarised, light settings) on 4 vCPUs (AMD EPYC), summing to 30 s.", "r²SCAN single point, 5 runs (spin-polarised): from 7 s (28 atoms, 7×7×7 k-mesh) to 20 s (56 atoms, 256 k-points) on 16 vCPUs, summing to 59 s.", "r²SCAN relaxation (28 atoms, 5×5×5 k-mesh, spin-polarised, 5 steps): 23 s on 16 vCPUs (AMD EPYC).", "r²SCAN single point (56 atoms, 196 k-points, spin-polarised): 75 s on 16 vCPUs (AMD EPYC).", "r²SCAN single point with band energies (28 atoms, 8×8×8 k-mesh, bands at 47 k-points, spin-polarised): 15 s on 16 vCPUs (AMD EPYC).", "r²SCAN single point with density of states (28 atoms, 4×4×4 k-mesh, 8×8×8 k-mesh for the density of states, spin-polarised): 7 s on 16 vCPUs (AMD EPYC).", "r²SCAN+SOC single point with density of states (28 atoms, 4×4×4 k-mesh, 8×8×8 k-mesh for the density of states): 24 s on 16 vCPUs (AMD EPYC).", "Together these used 57 vCPU-minutes."]}}